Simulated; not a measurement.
{"formula": "TiWSi", "space_group": "Pnma", "property": "optical response and colour of a metal", "method": {"name": "r²SCAN", "program": "dft", "known_error": "In our tests on 21 metals, its reflectance near 633 nm missed the measured one by 4 percentage points in the median, but by 19 to 28 in copper, TiN and AuAl₂, and in an earlier test by 38 in VN."}, "notes": ["The spectrum is that of independent particles, without local fields or spin–orbit coupling. The free electrons' damping isn't calculated, but taken as 0.1 eV. The transitions between bands are smeared by 0.1 eV, and their lifetimes, which would smooth peaks and dips, are left out.", "A reflectance is a flat surface's at normal incidence, and the colour is that of its mirror reflection in daylight. They and ε are means over polarisations. The film is free-standing and has that mean ε, and the sunlight is AM1.5G. The sphere is far smaller than the wavelength, and a value for a range is a mean over photon energy. The dip is the lowest clear local minimum from 390 to 750 nm, and its place is only rough.", "The lowest plasmon is taken as the first energy at which ε₁ rises through zero with an ε₂ under 2, or under 5 if that zero is sharp. The strongest peak of energy loss can lie far higher. Over 8 eV ε₁ often grazes zero, so the plasmon can be many eV wide, and another zero could have counted. Its energy hasn't been tested against measurement."], "values": {"unscreened_plasma_energy_of_free_electrons_eV": 3.34, "least_unscreened_plasma_energy_over_polarisations_eV": 2.92, "polarisation_of_plasmon_and_onset": "along a", "lowest_plasmon_eV": 21.12, "interband_onset_eV": null, "reflectance_percent": {"450 nm": 50, "550 nm": 55, "633 nm": 53, "650 nm": 53}, "permittivity_at_633_nm": {"ε1": 6.2, "ε2": 24}, "dip_in_reflectance": {"wavelength_nm": 400, "reflectance_percent": 45}, "interband_ε2": {"0.5 eV": 67, "0.75 eV": 39, "1 eV": 32, "1.25 eV": 28, "1.5 eV": 24, "2 eV": 24, "3 eV": 15, "5 eV": 8.6}, "colour_CIELAB": {"L*": 79, "a*": -2, "b*": 4, "C*": 4}, "sunlight_absorbed_by_an_opaque_piece_percent": 44, "daylight_through_a_10_nm_film_percent": 19, "width_of_hyperbolic_range_eV": 0.0, "absorption_of_a_small_sphere_in_water_um2_per_um3": {"400 to 700 nm": 12, "700 to 1350 nm": 4.8}, "mean_interband_ε2_from_800_to_2500_nm": 35}, "structure": {"cell": {"a": 6.705, "b": 3.369, "c": 8.057}, "sites": [["Ti", "4c", 0.0449, 0.25, 0.1676], ["W", "4c", 0.1356, 0.25, 0.5631], ["Si", "4c", 0.2491, 0.25, 0.8591]], "relaxed_in": "r²SCAN", "starting_structure": "a calculated one from the Alexandria database"}, "ground_state": {"method": "r²SCAN", "program": "dft", "energy_above_hull_meV_per_atom": 10, "magnetic_order": "none"}, "notes_on_the_results": {"notes": ["The free electrons' plasma energy is 3.34 eV (3.7 along a, 2.9 along b and 3.3 along c). The plasmon is given for light polarised along a, where the crystal conducts best. That polarisation's ε₁ first rises through zero at 1.37 eV, but with an ε₂ of 25 that is too damped to count as a plasmon. The lowest zero that is sharp, or has little loss, is the plasmon at 21.12 eV.", "Up to 8 eV, the mean ε₂ of the transitions between bands has a local peak of 9.7 at 6.2 eV. For light polarised along a, the ε₂ of the transitions between bands is already over 1 at 0.3 eV, the lowest energy that is looked at, so no onset is given. A clear window, in which it stays under 1 just above the plasmon, is looked for only where the plasmon lies under 5 eV.", "At 633 nm, depending on the polarisation, it reflects 53% along a, 55% along b and 53% along c, a contrast of 2 points.", "The absorption of a small sphere of it in water has no strong, clear peak between 0.5 and 5 eV, but rises to 58 μm² per μm³ by 5 eV. The sphere's plasmon needs ε₁ near −3.5 and a small ε₂.", "From 5.12 eV to 6.35 eV, ε₁ is negative for one polarisation and positive for another, and that is the widest of several such stretches. But to count as hyperbolic it has to be larger in size than ε₂ in both, and no such range is 0.05 eV wide. Within that stretch it comes nearest at 5.42 eV, where ε is −0.77 + 9.9i along a, −1.0 + 7.2i along b and 1.0 + 7.7i along c."]}, "run_times": {"this_property": ["r²SCAN single point with independent-particle optics (12 atoms, 320 k-points, 160-point k-mesh for the optics, 160 bands, k·p interpolation between the k-points): 98 s on 4 vCPUs (AMD EPYC)."]}}